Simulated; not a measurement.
{"series": "the step X–H + H in a bond of the channel → bare X + H₂, in a cell of charge −1 (X is the site's own atom), at the dangling bonds in a stack of SiO₂ on strained Si₀.₇₅Ge₀.₂₅(110)", "what_changes": "the site", "about": "These values are gathered from the members' own records, and the series may have further members that aren't given here. A pair of members is compared in the methods that have both. The methods disagree on it if two put it in opposite orders, each by more than any stated margin, and it's otherwise too close to tell if one is within that margin. Signs are counted likewise. A percentage is null where the mean size is within the margin. Agreement between methods doesn't show that they're right.", "quantities": [{"quantity": "the barrier from the start, in eV", "methods_and_checks": ["Plane-wave PAW DFT, with waves that fade out about a cutoff of 510 eV and end at 561, the one k-point (¼, ¼, ¼) and 0.01 eV of Gaussian smearing. A learned potential proposed each route, and r²SCAN and HSE06 each relaxed its ends and its elastic band, unless a member's note says otherwise. The other hybrids are single points on HSE06's path, and the other functionals on r²SCAN's. Each member has its own lowest route, so the partner atoms can differ, as well as what the series changes. A route has a start and an end. Each is this route's own local minimum, with the reactants or the products side by side, and their lowest form can lie well under it. A site alone was relaxed once from the clean stack's structure, with no search for lower forms. Against 10 measured activation energies of H₂'s reaction with dangling bonds and of the H's loss, with zero-point terms, HSE06 was 0.35 eV off on average (16% of their size). That missed our marks, but beat predicting no change between like cases. The others' mean misses were: HISS 0.36 eV (17%), r²SCAN 0.39 eV (18%). At the Si and Ge of a channel, its barriers counted from H₂ in the gas were on average 0.33 eV too low (21%), and its energies to free an H atom 0.48 eV too high (18%). Some of the measured barriers count from H₂ dissolved in the oxide, which could move that first error by 0.1 eV (6%) either way. Those are all in Si, SiGe, SiC or SiO₂, and no other material's, passivant's or step's energy was checked."], "members": [{"member": "a dangling bond on Si, backed by three Si (a centre of the Pb family), at H121, 0.9 Å into the Si₀.₇₅Ge₀.₂₅ from interface 1, strained Si₀.₇₅Ge₀.₂₅(110) under SiO₂", "note": "In HSE06 and r²SCAN H233 starts on Si109 alone, and not midway in a bond.", "HSE06": 0.76, "HISS": 0.91, "r²SCAN": 0.67}, {"member": "a dangling bond on Si, backed by three Si (a centre of the Pb family), at H124, 0.7 Å into the Si₀.₇₅Ge₀.₂₅ from interface 2, strained Si₀.₇₅Ge₀.₂₅(110) under SiO₂", "note": "In HSE06 and r²SCAN H233 starts on Si7 alone, and not midway in a bond. In HSE06 the top still has the end's bonds unstretched. They change between other images, where a top of their own wasn't climbed, and could be higher.", "HSE06": 1.01, "HISS": 1.04, "r²SCAN": 0.89}, {"member": "a dangling bond on Si, backed by two O and one Si, at H123, 1.4 Å into the amorphous SiO₂ from interface 1, strained Si₀.₇₅Ge₀.₂₅(110) under SiO₂", "note": "In HSE06 and r²SCAN H233 starts on Si113 alone, and not midway in a bond. In r²SCAN another route's end, with the products placed otherwise, lies 0.52 eV under this one's, so the barrier from there is that much higher.", "HSE06": 2.16, "HISS": 2.42, "r²SCAN": 2.08}], "agreement": {"margin": 0.05, "all methods": {"on_each_member's_sign": {"agree": 3, "disagree": 0}, "on_each_pair's_order": {"agree": 3, "disagree": 0}}, "HISS against HSE06": {"on_each_member's_sign": {"agree": 3, "disagree": 0}, "on_each_pair's_order": {"agree": 3, "disagree": 0}, "mean_difference": 0.147, "mean_absolute_difference_as_percent_of_the_mean_size": 11.2, "mean_absolute_difference_in_changes_between_members_as_percent_of_their_mean_size": 16.4}, "r²SCAN against HSE06": {"on_each_member's_sign": {"agree": 3, "disagree": 0}, "on_each_pair's_order": {"agree": 3, "disagree": 0}, "mean_difference": -0.0967, "mean_absolute_difference_as_percent_of_the_mean_size": 7.4, "mean_absolute_difference_in_changes_between_members_as_percent_of_their_mean_size": 2.9}}}, {"quantity": "the reverse barrier, in eV", "methods_and_checks": ["Plane-wave PAW DFT, with waves that fade out about a cutoff of 510 eV and end at 561, the one k-point (¼, ¼, ¼) and 0.01 eV of Gaussian smearing. A learned potential proposed each route, and r²SCAN and HSE06 each relaxed its ends and its elastic band, unless a member's note says otherwise. The other hybrids are single points on HSE06's path, and the other functionals on r²SCAN's. Each member has its own lowest route, so the partner atoms can differ, as well as what the series changes. A route has a start and an end. Each is this route's own local minimum, with the reactants or the products side by side, and their lowest form can lie well under it. A site alone was relaxed once from the clean stack's structure, with no search for lower forms. Against 10 measured activation energies of H₂'s reaction with dangling bonds and of the H's loss, with zero-point terms, HSE06 was 0.35 eV off on average (16% of their size). That missed our marks, but beat predicting no change between like cases. The others' mean misses were: HISS 0.36 eV (17%), r²SCAN 0.39 eV (18%). At the Si and Ge of a channel, its barriers counted from H₂ in the gas were on average 0.33 eV too low (21%), and its energies to free an H atom 0.48 eV too high (18%). Some of the measured barriers count from H₂ dissolved in the oxide, which could move that first error by 0.1 eV (6%) either way. Those are all in Si, SiGe, SiC or SiO₂, and no other material's, passivant's or step's energy was checked."], "members": [{"member": "a dangling bond on Si, backed by three Si (a centre of the Pb family), at H121, 0.9 Å into the Si₀.₇₅Ge₀.₂₅ from interface 1, strained Si₀.₇₅Ge₀.₂₅(110) under SiO₂", "note": "In HSE06 and r²SCAN H233 starts on Si109 alone, and not midway in a bond.", "HSE06": 0.91, "HISS": 1.03, "r²SCAN": 0.88}, {"member": "a dangling bond on Si, backed by three Si (a centre of the Pb family), at H124, 0.7 Å into the Si₀.₇₅Ge₀.₂₅ from interface 2, strained Si₀.₇₅Ge₀.₂₅(110) under SiO₂", "note": "In HSE06 and r²SCAN H233 starts on Si7 alone, and not midway in a bond. In HSE06 the top still has the end's bonds unstretched. They change between other images, where a top of their own wasn't climbed, and could be higher.", "HSE06": 1.15, "HISS": 1.23, "r²SCAN": 1.08}, {"member": "a dangling bond on Si, backed by two O and one Si, at H123, 1.4 Å into the amorphous SiO₂ from interface 1, strained Si₀.₇₅Ge₀.₂₅(110) under SiO₂", "note": "In HSE06 and r²SCAN H233 starts on Si113 alone, and not midway in a bond. In r²SCAN another route's end, with the products placed otherwise, lies 0.52 eV under this one's, so the barrier from there is that much higher.", "HSE06": 0.67, "HISS": 0.77, "r²SCAN": 0.63}], "agreement": {"margin": 0.05, "all methods": {"on_each_member's_sign": {"agree": 3, "disagree": 0}, "on_each_pair's_order": {"agree": 3, "disagree": 0}}, "HISS against HSE06": {"on_each_member's_sign": {"agree": 3, "disagree": 0}, "on_each_pair's_order": {"agree": 3, "disagree": 0}, "mean_difference": 0.1, "mean_absolute_difference_as_percent_of_the_mean_size": 11.0, "mean_absolute_difference_in_changes_between_members_as_percent_of_their_mean_size": 8.3}, "r²SCAN against HSE06": {"on_each_member's_sign": {"agree": 3, "disagree": 0}, "on_each_pair's_order": {"agree": 3, "disagree": 0}, "mean_difference": -0.0467, "mean_absolute_difference_as_percent_of_the_mean_size": 5.1, "mean_absolute_difference_in_changes_between_members_as_percent_of_their_mean_size": 8.3}}}, {"quantity": "the reaction energy, in eV", "methods_and_checks": ["Plane-wave PAW DFT, with waves that fade out about a cutoff of 510 eV and end at 561, the one k-point (¼, ¼, ¼) and 0.01 eV of Gaussian smearing. A learned potential proposed each route, and r²SCAN and HSE06 each relaxed its ends and its elastic band, unless a member's note says otherwise. The other hybrids are single points on HSE06's path, and the other functionals on r²SCAN's. Each member has its own lowest route, so the partner atoms can differ, as well as what the series changes. A route has a start and an end. Each is this route's own local minimum, with the reactants or the products side by side, and their lowest form can lie well under it. A site alone was relaxed once from the clean stack's structure, with no search for lower forms. Against 10 measured activation energies of H₂'s reaction with dangling bonds and of the H's loss, with zero-point terms, HSE06 was 0.35 eV off on average (16% of their size). That missed our marks, but beat predicting no change between like cases. The others' mean misses were: HISS 0.36 eV (17%), r²SCAN 0.39 eV (18%). At the Si and Ge of a channel, its barriers counted from H₂ in the gas were on average 0.33 eV too low (21%), and its energies to free an H atom 0.48 eV too high (18%). Some of the measured barriers count from H₂ dissolved in the oxide, which could move that first error by 0.1 eV (6%) either way. Those are all in Si, SiGe, SiC or SiO₂, and no other material's, passivant's or step's energy was checked."], "members": [{"member": "a dangling bond on Si, backed by three Si (a centre of the Pb family), at H121, 0.9 Å into the Si₀.₇₅Ge₀.₂₅ from interface 1, strained Si₀.₇₅Ge₀.₂₅(110) under SiO₂", "note": "In HSE06 and r²SCAN H233 starts on Si109 alone, and not midway in a bond.", "HSE06": -0.15, "HISS": -0.12, "r²SCAN": -0.21}, {"member": "a dangling bond on Si, backed by three Si (a centre of the Pb family), at H124, 0.7 Å into the Si₀.₇₅Ge₀.₂₅ from interface 2, strained Si₀.₇₅Ge₀.₂₅(110) under SiO₂", "note": "In HSE06 and r²SCAN H233 starts on Si7 alone, and not midway in a bond. In HSE06 the top still has the end's bonds unstretched. They change between other images, where a top of their own wasn't climbed, and could be higher.", "HSE06": -0.14, "HISS": -0.19, "r²SCAN": -0.19}, {"member": "a dangling bond on Si, backed by two O and one Si, at H123, 1.4 Å into the amorphous SiO₂ from interface 1, strained Si₀.₇₅Ge₀.₂₅(110) under SiO₂", "note": "In HSE06 and r²SCAN H233 starts on Si113 alone, and not midway in a bond. In r²SCAN another route's end, with the products placed otherwise, lies 0.52 eV under this one's, so the barrier from there is that much higher.", "HSE06": 1.49, "HISS": 1.64, "r²SCAN": 1.45}], "agreement": {"margin": 0.05, "all methods": {"on_each_member's_sign": {"agree": 3, "disagree": 0}, "on_each_pair's_order": {"agree": 2, "disagree": 0, "too_close_to_tell": 1}}, "HISS against HSE06": {"on_each_member's_sign": {"agree": 3, "disagree": 0}, "on_each_pair's_order": {"agree": 2, "disagree": 0, "too_close_to_tell": 1}, "mean_difference": 0.0433, "mean_absolute_difference_as_percent_of_the_mean_size": 12.9, "mean_absolute_difference_in_changes_between_members_as_percent_of_their_mean_size": 12.2}, "r²SCAN against HSE06": {"on_each_member's_sign": {"agree": 3, "disagree": 0}, "on_each_pair's_order": {"agree": 2, "disagree": 0, "too_close_to_tell": 1}, "mean_difference": -0.05, "mean_absolute_difference_as_percent_of_the_mean_size": 8.4, "mean_absolute_difference_in_changes_between_members_as_percent_of_their_mean_size": 1.2}}}]}